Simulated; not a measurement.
{"formula": "KCaCl3", "space_group": "Cmcm", "property": "relaxed structure and formation energy", "method": {"name": "r²SCAN+rVV10", "program": "dft"}, "notes": ["A learned potential took the relaxation's first steps, and DFT finished it. No distortion of lower symmetry was looked for, except any that an order of spins or orbitals brings, so the crystal may be unstable against one.", "The hull is built from a list of measured and predicted phases of these elements, in the same method. Most of those were relaxed by a learned potential and then loosely by DFT, which in a few left the potential's cell as it was.", "A label such as Cl1 counts that element's sites, in the structure's order.", "The formation energy is relative to bcc K, fcc Ca and Cl₂ molecules.", "The gap of a halide in r²SCAN+rVV10 is typically 25 to 35% too narrow, by our tests."], "caution": "Some of these results are doubtful; see the notes after them.", "structure": {"cell": {"a": 4.028, "b": 13.212, "c": 10.106}, "sites": [["K", "4c", 0, 0.2529, 0.25], ["Ca", "4a", 0, 0, 0], ["Cl", "4c", 0, 0.9298, 0.25], ["Cl", "8f", 0, 0.3651, 0.5556]], "relaxed_in": "r²SCAN+rVV10", "before_relaxation": {"source": "a calculated one from the Alexandria database", "space_group": "Cmcm", "cell": {"a": 4.094, "b": 13.743, "c": 10.214}, "sites": [["K", "4c", 0, 0.2549, 0.25], ["Ca", "4a", 0, 0, 0], ["Cl", "4c", 0, 0.9282, 0.25], ["Cl", "8f", 0, 0.3697, 0.556]]}}, "values": {"formation_energy_eV_per_atom": -2.634, "energy_above_hull_meV_per_atom": 0, "cohesive_energy_eV_per_atom": 4.05, "band_gap_eV": 5.86, "gap_is_direct": false, "least_direct_gap_eV": 6.01, "density_g_per_cm3": 2.29, "volume_Å3_per_atom": 26.89, "magnetic_order": "none", "dimensions_of_bonding": 3, "is_polar": false, "nearest_neighbours_Å": {"Ca–Cl": 2.69, "K–Cl": 3.08}, "neighbours": {"K": "8 Cl (2 at 3.08, 4 at 3.22 and 2 at 3.43 Å)", "Ca": "6 Cl (2 at 2.69 and 4 at 2.75 Å) [CaCl₆ octahedron, angles 86 to 94°]", "Cl1": "2 Ca at 2.69 Å (140° apart) and 2 K at 3.08 Å", "Cl2": "2 Ca at 2.75 Å (94° apart) and 3 K (2 at 3.22 and 1 at 3.43 Å)"}, "lowest_mixture_of_other_formulas": [{"formula": "KCa2Cl5", "space_group": "P2_1/c", "share_of_atoms": 0.533, "formation_energy_eV_per_atom": -2.702, "structure_is_by_analogy": true}, {"formula": "K2CaCl4", "space_group": "Pbam", "share_of_atoms": 0.467, "formation_energy_eV_per_atom": -2.534, "structure_is_from": "Alexandria"}], "energy_above_that_mixture_meV_per_atom": -10}, "measured": ["Measured on KCaCl3 (chlorocalcite, Pnma): density 2.155 g/cm³ (X-ray cell).", "Measured on KCaCl3 (chlorocalcite, Pnma): density 2.155 g/cm³ (calculated from unit cell, X-ray).", "Measured on KCaCl3 (chlorocalcite (orthorhombic), Pnma): density 2.16 g/cm³.", "Measured on KCaCl3 (orthorhombic, Pnma): formation enthalpy -1244.3 kJ/mol (298 K)."], "notes_on_the_results": {"notes": ["Through its 6 Cl, Ca shares edges with 2 Ca, and corners with 2 Ca (Ca–Cl–Ca 140°). That count leaves out K.", "Another structure of this formula, one from the Materials Project in space group Pnma, lies 5 meV per atom above the crystal, which counts as a tie, and its volume is about 4% larger.", "The relaxed crystal is itself among the listed phases, one built by analogy with a form of KCaBr₃.", "No moments survive from a start with parallel spins.", "The band gap is indirect, from Γ to the zone-boundary point k = (0, 1, 0). The least direct gap lies at the zone-boundary point k = (0, 1, 0). Here k is in the reciprocal axes of the conventional cell."], "on_the_method": {"known_error": "On compounds with a large volume per atom in our tests, it missed measured formation enthalpies by 0.06 eV per atom and volumes by 1.7% on average. Its competing phases and elements may have used any of our builds. Put on one zero, their energies agreed within 0.13 meV per atom in nine of ten, but about one magnetic run in fifty ended in another state."}}, "run_times": {"relaxation_and_ground_state": ["The learned potential PET-MAD, first guess at the structure, which DFT may not use (10 atoms): 10 s on 4 vCPUs (AMD EPYC).", "r²SCAN+rVV10 single point, 2 runs (10 atoms): 17 s (162 k-points) and 22 s (48 k-points, spin-polarised) on 4 vCPUs (Intel Xeon).", "r²SCAN+rVV10 relaxation (10 atoms, 48 k-points, 5 steps): 15 s on 4 vCPUs (Intel Xeon).", "r²SCAN+rVV10 single point with band energies (10 atoms, 48 k-points, bands at 51 k-points): 9 s on 16 vCPUs (Intel Xeon).", "r²SCAN+rVV10 single point with band energies (10 atoms, 48 k-points, bands at 8 k-points): 10 s on 4 vCPUs (Intel Xeon).", "Together these used 7.3 vCPU-minutes."]}}